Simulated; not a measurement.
{"series": "A radical breaks one of a surface atom's bonds (the etchant: Cl; the surface: α-quartz SiO₂(0001) with 9.7 F per nm²; the site: 1; the atom's end groups at first: F₂; the atom that the radical attacks: the reacting one; the kind of bond: one to the solid; the earlier steps' gas: HF)", "what_changes": "the number of earlier steps on that atom", "about": "These values are gathered from the members' own records, and the series may have further members that aren't given here. A pair of members is compared in the methods that have both. The methods disagree on it if two put it in opposite orders, each by more than any stated margin, and it's otherwise too close to tell if one is within that margin. Signs are counted likewise. A percentage is null where the mean size is within the margin. Agreement between methods doesn't show that they're right.", "quantities": [{"quantity": "the barrier from the lowest earlier minimum on the surface to the saddle, in eV", "methods_and_checks": ["Plane-wave PAW DFT on slabs in the DFT code, with no zero-point terms. A learned potential proposed the structures, r²SCAN+rVV10 converged them, and any other method is a single point on those. For five abstractions of H from silanes and germane by H or Br atoms in the gas, whose measured activation energies are 0.03 to 0.22 eV, r²SCAN+rVV10 and HSE06-D3(BJ) gave no barrier, and CCSD(T) on r²SCAN+rVV10's paths was 67% too low, so all missed our mark. The highest step of one atom's removal didn't predict the measured activation energies of eight whole etches of Si and SiO₂, and missed our mark. Three of those, all by halogens or their atoms, had a stage for which no path to a stable product was found, and the other five were off by 0.8 eV on average (about 80%). RPBE has no dispersion term, so can put a state that dispersion binds, as it does a large adsorbed molecule, far too high. The methods' agreement is therefore also counted without it. A value “on a cluster” is a hybrid's on the slab, corrected to the named method on a cluster that is cut from it, and so isn't independent of that hybrid's."], "members": [{"member": "0, (*O)₂SiF₂, bond to *O (a back bond)", "note": "Its own record lists a doubt.", "r²SCAN+rVV10": 1.4, "CCSD(T) on a cluster": 2.04, "HSE06-D3(BJ)": 1.65, "rev-vdW-DF2": 1.24, "RPBE": 1.28, "ωB97M-V on a cluster": 1.76}, {"member": "1, (*O)SiF₃, bond to *O (a back bond)", "note": "Its own record lists a doubt.", "r²SCAN+rVV10": 1.32, "CCSD(T) on a cluster": 2.06, "HSE06-D3(BJ)": 1.63, "rev-vdW-DF2": 1.13, "RPBE": 1.13, "ωB97M-V on a cluster": 1.76}], "agreement": {"margin": 0.03, "all methods but CCSD(T) on a cluster and RPBE and ωB97M-V on a cluster": {"on_each_member's_sign": {"agree": 2, "disagree": 0}, "on_each_pair's_order": {"agree": 0, "disagree": 0, "too_close_to_tell": 1}}, "all methods": {"on_each_member's_sign": {"agree": 2, "disagree": 0}, "on_each_pair's_order": {"agree": 0, "disagree": 0, "too_close_to_tell": 1}}, "HSE06-D3(BJ) against r²SCAN+rVV10": {"on_each_member's_sign": {"agree": 2, "disagree": 0}, "on_each_pair's_order": {"agree": 0, "disagree": 0, "too_close_to_tell": 1}, "mean_difference": 0.28, "mean_absolute_difference_as_percent_of_the_mean_size": 20.6, "mean_absolute_difference_in_changes_between_members_as_percent_of_their_mean_size": 75.0}, "rev-vdW-DF2 against r²SCAN+rVV10": {"on_each_member's_sign": {"agree": 2, "disagree": 0}, "on_each_pair's_order": {"agree": 1, "disagree": 0}, "mean_difference": -0.175, "mean_absolute_difference_as_percent_of_the_mean_size": 12.9, "mean_absolute_difference_in_changes_between_members_as_percent_of_their_mean_size": 37.5}, "CCSD(T) on a cluster against r²SCAN+rVV10": {"on_each_member's_sign": {"agree": 2, "disagree": 0}, "on_each_pair's_order": {"agree": 0, "disagree": 0, "too_close_to_tell": 1}, "mean_difference": 0.69, "mean_absolute_difference_as_percent_of_the_mean_size": 50.7, "mean_absolute_difference_in_changes_between_members_as_percent_of_their_mean_size": 125.0}, "RPBE against r²SCAN+rVV10": {"on_each_member's_sign": {"agree": 2, "disagree": 0}, "on_each_pair's_order": {"agree": 1, "disagree": 0}, "mean_difference": -0.155, "mean_absolute_difference_as_percent_of_the_mean_size": 11.4, "mean_absolute_difference_in_changes_between_members_as_percent_of_their_mean_size": 87.5}, "ωB97M-V on a cluster against r²SCAN+rVV10": {"on_each_member's_sign": {"agree": 2, "disagree": 0}, "on_each_pair's_order": {"agree": 0, "disagree": 0, "too_close_to_tell": 1}, "mean_difference": 0.4, "mean_absolute_difference_as_percent_of_the_mean_size": 29.4, "mean_absolute_difference_in_changes_between_members_as_percent_of_their_mean_size": 100.0}}}, {"quantity": "the largest rise on the whole way from the reactants to the products, any desorption included, in eV", "methods_and_checks": ["Plane-wave PAW DFT on slabs in the DFT code, with no zero-point terms. A learned potential proposed the structures, r²SCAN+rVV10 converged them, and any other method is a single point on those. For five abstractions of H from silanes and germane by H or Br atoms in the gas, whose measured activation energies are 0.03 to 0.22 eV, r²SCAN+rVV10 and HSE06-D3(BJ) gave no barrier, and CCSD(T) on r²SCAN+rVV10's paths was 67% too low, so all missed our mark. The highest step of one atom's removal didn't predict the measured activation energies of eight whole etches of Si and SiO₂, and missed our mark. Three of those, all by halogens or their atoms, had a stage for which no path to a stable product was found, and the other five were off by 0.8 eV on average (about 80%). RPBE has no dispersion term, so can put a state that dispersion binds, as it does a large adsorbed molecule, far too high. The methods' agreement is therefore also counted without it. A value “on a cluster” is a hybrid's on the slab, corrected to the named method on a cluster that is cut from it, and so isn't independent of that hybrid's."], "members": [{"member": "0, (*O)₂SiF₂, bond to *O (a back bond)", "note": "Its own record lists a doubt.", "r²SCAN+rVV10": 1.4, "CCSD(T) on a cluster": 2.04, "HSE06-D3(BJ)": 1.65, "rev-vdW-DF2": 1.24, "RPBE": 1.37, "ωB97M-V on a cluster": 1.76}, {"member": "1, (*O)SiF₃, bond to *O (a back bond)", "note": "Its own record lists a doubt.", "r²SCAN+rVV10": 1.54, "CCSD(T) on a cluster": 2.06, "HSE06-D3(BJ)": 1.63, "rev-vdW-DF2": 1.32, "RPBE": 1.23, "ωB97M-V on a cluster": 1.76}], "agreement": {"margin": 0.03, "all methods but CCSD(T) on a cluster and RPBE and ωB97M-V on a cluster": {"on_each_member's_sign": {"agree": 2, "disagree": 0}, "on_each_pair's_order": {"agree": 0, "disagree": 0, "too_close_to_tell": 1}}, "all methods": {"on_each_member's_sign": {"agree": 2, "disagree": 0}, "on_each_pair's_order": {"agree": 0, "disagree": 1}}, "HSE06-D3(BJ) against r²SCAN+rVV10": {"on_each_member's_sign": {"agree": 2, "disagree": 0}, "on_each_pair's_order": {"agree": 0, "disagree": 0, "too_close_to_tell": 1}, "mean_difference": 0.17, "mean_absolute_difference_as_percent_of_the_mean_size": 11.6, "mean_absolute_difference_in_changes_between_members_as_percent_of_their_mean_size": 114.3}, "rev-vdW-DF2 against r²SCAN+rVV10": {"on_each_member's_sign": {"agree": 2, "disagree": 0}, "on_each_pair's_order": {"agree": 1, "disagree": 0}, "mean_difference": -0.19, "mean_absolute_difference_as_percent_of_the_mean_size": 12.9, "mean_absolute_difference_in_changes_between_members_as_percent_of_their_mean_size": 42.9}, "CCSD(T) on a cluster against r²SCAN+rVV10": {"on_each_member's_sign": {"agree": 2, "disagree": 0}, "on_each_pair's_order": {"agree": 0, "disagree": 0, "too_close_to_tell": 1}, "mean_difference": 0.58, "mean_absolute_difference_as_percent_of_the_mean_size": 39.5, "mean_absolute_difference_in_changes_between_members_as_percent_of_their_mean_size": 85.7}, "RPBE against r²SCAN+rVV10": {"on_each_member's_sign": {"agree": 2, "disagree": 0}, "on_each_pair's_order": {"agree": 0, "disagree": 1}, "mean_difference": -0.17, "mean_absolute_difference_as_percent_of_the_mean_size": 11.6, "mean_absolute_difference_in_changes_between_members_as_percent_of_their_mean_size": 200.0}, "ωB97M-V on a cluster against r²SCAN+rVV10": {"on_each_member's_sign": {"agree": 2, "disagree": 0}, "on_each_pair's_order": {"agree": 0, "disagree": 0, "too_close_to_tell": 1}, "mean_difference": 0.29, "mean_absolute_difference_as_percent_of_the_mean_size": 19.7, "mean_absolute_difference_in_changes_between_members_as_percent_of_their_mean_size": 100.0}}}, {"quantity": "the saddle's energy from the gas, in eV", "methods_and_checks": ["Plane-wave PAW DFT on slabs in the DFT code, with no zero-point terms. A learned potential proposed the structures, r²SCAN+rVV10 converged them, and any other method is a single point on those. For five abstractions of H from silanes and germane by H or Br atoms in the gas, whose measured activation energies are 0.03 to 0.22 eV, r²SCAN+rVV10 and HSE06-D3(BJ) gave no barrier, and CCSD(T) on r²SCAN+rVV10's paths was 67% too low, so all missed our mark. The highest step of one atom's removal didn't predict the measured activation energies of eight whole etches of Si and SiO₂, and missed our mark. Three of those, all by halogens or their atoms, had a stage for which no path to a stable product was found, and the other five were off by 0.8 eV on average (about 80%). RPBE has no dispersion term, so can put a state that dispersion binds, as it does a large adsorbed molecule, far too high. The methods' agreement is therefore also counted without it. A value “on a cluster” is a hybrid's on the slab, corrected to the named method on a cluster that is cut from it, and so isn't independent of that hybrid's."], "members": [{"member": "0, (*O)₂SiF₂, bond to *O (a back bond)", "note": "Its own record lists a doubt.", "r²SCAN+rVV10": 1.21, "CCSD(T) on a cluster": 1.9, "HSE06-D3(BJ)": 1.49, "rev-vdW-DF2": 1.09, "RPBE": 1.37, "ωB97M-V on a cluster": 1.6}, {"member": "1, (*O)SiF₃, bond to *O (a back bond)", "note": "Its own record lists a doubt.", "r²SCAN+rVV10": 1.13, "CCSD(T) on a cluster": 1.92, "HSE06-D3(BJ)": 1.47, "rev-vdW-DF2": 0.98, "RPBE": 1.23, "ωB97M-V on a cluster": 1.6}], "agreement": {"margin": 0.03, "all methods but CCSD(T) on a cluster and RPBE and ωB97M-V on a cluster": {"on_each_member's_sign": {"agree": 2, "disagree": 0}, "on_each_pair's_order": {"agree": 0, "disagree": 0, "too_close_to_tell": 1}}, "all methods": {"on_each_member's_sign": {"agree": 2, "disagree": 0}, "on_each_pair's_order": {"agree": 0, "disagree": 0, "too_close_to_tell": 1}}, "HSE06-D3(BJ) against r²SCAN+rVV10": {"on_each_member's_sign": {"agree": 2, "disagree": 0}, "on_each_pair's_order": {"agree": 0, "disagree": 0, "too_close_to_tell": 1}, "mean_difference": 0.31, "mean_absolute_difference_as_percent_of_the_mean_size": 26.5, "mean_absolute_difference_in_changes_between_members_as_percent_of_their_mean_size": 75.0}, "rev-vdW-DF2 against r²SCAN+rVV10": {"on_each_member's_sign": {"agree": 2, "disagree": 0}, "on_each_pair's_order": {"agree": 1, "disagree": 0}, "mean_difference": -0.135, "mean_absolute_difference_as_percent_of_the_mean_size": 11.5, "mean_absolute_difference_in_changes_between_members_as_percent_of_their_mean_size": 37.5}, "CCSD(T) on a cluster against r²SCAN+rVV10": {"on_each_member's_sign": {"agree": 2, "disagree": 0}, "on_each_pair's_order": {"agree": 0, "disagree": 0, "too_close_to_tell": 1}, "mean_difference": 0.74, "mean_absolute_difference_as_percent_of_the_mean_size": 63.2, "mean_absolute_difference_in_changes_between_members_as_percent_of_their_mean_size": 125.0}, "RPBE against r²SCAN+rVV10": {"on_each_member's_sign": {"agree": 2, "disagree": 0}, "on_each_pair's_order": {"agree": 1, "disagree": 0}, "mean_difference": 0.13, "mean_absolute_difference_as_percent_of_the_mean_size": 11.1, "mean_absolute_difference_in_changes_between_members_as_percent_of_their_mean_size": 75.0}, "ωB97M-V on a cluster against r²SCAN+rVV10": {"on_each_member's_sign": {"agree": 2, "disagree": 0}, "on_each_pair's_order": {"agree": 0, "disagree": 0, "too_close_to_tell": 1}, "mean_difference": 0.43, "mean_absolute_difference_as_percent_of_the_mean_size": 36.8, "mean_absolute_difference_in_changes_between_members_as_percent_of_their_mean_size": 100.0}}}, {"quantity": "the adsorption energy, in eV", "methods_and_checks": ["Plane-wave PAW DFT on slabs in the DFT code, with no zero-point terms. A learned potential proposed the structures, r²SCAN+rVV10 converged them, and any other method is a single point on those. For five abstractions of H from silanes and germane by H or Br atoms in the gas, whose measured activation energies are 0.03 to 0.22 eV, r²SCAN+rVV10 and HSE06-D3(BJ) gave no barrier, and CCSD(T) on r²SCAN+rVV10's paths was 67% too low, so all missed our mark. The highest step of one atom's removal didn't predict the measured activation energies of eight whole etches of Si and SiO₂, and missed our mark. Three of those, all by halogens or their atoms, had a stage for which no path to a stable product was found, and the other five were off by 0.8 eV on average (about 80%). RPBE has no dispersion term, so can put a state that dispersion binds, as it does a large adsorbed molecule, far too high. The methods' agreement is therefore also counted without it. A value “on a cluster” is a hybrid's on the slab, corrected to the named method on a cluster that is cut from it, and so isn't independent of that hybrid's."], "members": [{"member": "0, (*O)₂SiF₂, bond to *O (a back bond)", "note": "Its own record lists a doubt.", "r²SCAN+rVV10": -0.19, "CCSD(T) on a cluster": -0.14, "HSE06-D3(BJ)": -0.15, "rev-vdW-DF2": -0.14, "RPBE": 0.09, "ωB97M-V on a cluster": -0.16}, {"member": "1, (*O)SiF₃, bond to *O (a back bond)", "note": "Its own record lists a doubt.", "r²SCAN+rVV10": -0.19, "CCSD(T) on a cluster": -0.14, "HSE06-D3(BJ)": -0.16, "rev-vdW-DF2": -0.15, "RPBE": 0.09, "ωB97M-V on a cluster": -0.15}], "agreement": {"margin": 0.03, "all methods but CCSD(T) on a cluster and RPBE and ωB97M-V on a cluster": {"on_each_member's_sign": {"agree": 2, "disagree": 0}, "on_each_pair's_order": {"agree": 0, "disagree": 0, "too_close_to_tell": 1}}, "all methods": {"on_each_member's_sign": {"agree": 0, "disagree": 2}, "on_each_pair's_order": {"agree": 0, "disagree": 0, "too_close_to_tell": 1}}, "HSE06-D3(BJ) against r²SCAN+rVV10": {"on_each_member's_sign": {"agree": 2, "disagree": 0}, "on_each_pair's_order": {"agree": 0, "disagree": 0, "too_close_to_tell": 1}, "mean_difference": 0.035, "mean_absolute_difference_as_percent_of_the_mean_size": 18.4, "mean_absolute_difference_in_changes_between_members_as_percent_of_their_mean_size": null}, "rev-vdW-DF2 against r²SCAN+rVV10": {"on_each_member's_sign": {"agree": 2, "disagree": 0}, "on_each_pair's_order": {"agree": 0, "disagree": 0, "too_close_to_tell": 1}, "mean_difference": 0.045, "mean_absolute_difference_as_percent_of_the_mean_size": 23.7, "mean_absolute_difference_in_changes_between_members_as_percent_of_their_mean_size": null}, "CCSD(T) on a cluster against r²SCAN+rVV10": {"on_each_member's_sign": {"agree": 2, "disagree": 0}, "on_each_pair's_order": {"agree": 0, "disagree": 0, "too_close_to_tell": 1}, "mean_difference": 0.05, "mean_absolute_difference_as_percent_of_the_mean_size": 26.3, "mean_absolute_difference_in_changes_between_members_as_percent_of_their_mean_size": null}, "RPBE against r²SCAN+rVV10": {"on_each_member's_sign": {"agree": 0, "disagree": 2}, "on_each_pair's_order": {"agree": 0, "disagree": 0, "too_close_to_tell": 1}, "mean_difference": 0.28, "mean_absolute_difference_as_percent_of_the_mean_size": 147.4, "mean_absolute_difference_in_changes_between_members_as_percent_of_their_mean_size": null}, "ωB97M-V on a cluster against r²SCAN+rVV10": {"on_each_member's_sign": {"agree": 2, "disagree": 0}, "on_each_pair's_order": {"agree": 0, "disagree": 0, "too_close_to_tell": 1}, "mean_difference": 0.035, "mean_absolute_difference_as_percent_of_the_mean_size": 18.4, "mean_absolute_difference_in_changes_between_members_as_percent_of_their_mean_size": null}}}, {"quantity": "the reaction energy, in eV", "methods_and_checks": ["Plane-wave PAW DFT on slabs in the DFT code, with no zero-point terms. A learned potential proposed the structures, r²SCAN+rVV10 converged them, and any other method is a single point on those. For five abstractions of H from silanes and germane by H or Br atoms in the gas, whose measured activation energies are 0.03 to 0.22 eV, r²SCAN+rVV10 and HSE06-D3(BJ) gave no barrier, and CCSD(T) on r²SCAN+rVV10's paths was 67% too low, so all missed our mark. The highest step of one atom's removal didn't predict the measured activation energies of eight whole etches of Si and SiO₂, and missed our mark. Three of those, all by halogens or their atoms, had a stage for which no path to a stable product was found, and the other five were off by 0.8 eV on average (about 80%). RPBE has no dispersion term, so can put a state that dispersion binds, as it does a large adsorbed molecule, far too high. The methods' agreement is therefore also counted without it. A value “on a cluster” is a hybrid's on the slab, corrected to the named method on a cluster that is cut from it, and so isn't independent of that hybrid's."], "members": [{"member": "0, (*O)₂SiF₂, bond to *O (a back bond)", "note": "Its own record lists a doubt. It's to the lowest product found. The path's own is +1.00 eV in r²SCAN+rVV10. ", "r²SCAN+rVV10": 0.86, "CCSD(T) on a cluster": 1.45, "HSE06-D3(BJ)": 1.07, "rev-vdW-DF2": 0.82, "RPBE": 1.21, "ωB97M-V on a cluster": 1.19}, {"member": "1, (*O)SiF₃, bond to *O (a back bond)", "note": "Its own record lists a doubt.", "r²SCAN+rVV10": 1.35, "CCSD(T) on a cluster": 1.67, "HSE06-D3(BJ)": 1.38, "rev-vdW-DF2": 1.18, "RPBE": 0.45, "ωB97M-V on a cluster": 1.47}], "agreement": {"margin": 0.03, "all methods but CCSD(T) on a cluster and RPBE and ωB97M-V on a cluster": {"on_each_member's_sign": {"agree": 2, "disagree": 0}, "on_each_pair's_order": {"agree": 1, "disagree": 0}}, "all methods": {"on_each_member's_sign": {"agree": 2, "disagree": 0}, "on_each_pair's_order": {"agree": 0, "disagree": 1}}, "HSE06-D3(BJ) against r²SCAN+rVV10": {"on_each_member's_sign": {"agree": 2, "disagree": 0}, "on_each_pair's_order": {"agree": 1, "disagree": 0}, "mean_difference": 0.12, "mean_absolute_difference_as_percent_of_the_mean_size": 10.9, "mean_absolute_difference_in_changes_between_members_as_percent_of_their_mean_size": 36.7}, "rev-vdW-DF2 against r²SCAN+rVV10": {"on_each_member's_sign": {"agree": 2, "disagree": 0}, "on_each_pair's_order": {"agree": 1, "disagree": 0}, "mean_difference": -0.105, "mean_absolute_difference_as_percent_of_the_mean_size": 9.5, "mean_absolute_difference_in_changes_between_members_as_percent_of_their_mean_size": 26.5}, "CCSD(T) on a cluster against r²SCAN+rVV10": {"on_each_member's_sign": {"agree": 2, "disagree": 0}, "on_each_pair's_order": {"agree": 1, "disagree": 0}, "mean_difference": 0.455, "mean_absolute_difference_as_percent_of_the_mean_size": 41.2, "mean_absolute_difference_in_changes_between_members_as_percent_of_their_mean_size": 55.1}, "RPBE against r²SCAN+rVV10": {"on_each_member's_sign": {"agree": 2, "disagree": 0}, "on_each_pair's_order": {"agree": 0, "disagree": 1}, "mean_difference": -0.275, "mean_absolute_difference_as_percent_of_the_mean_size": 56.6, "mean_absolute_difference_in_changes_between_members_as_percent_of_their_mean_size": 255.1}, "ωB97M-V on a cluster against r²SCAN+rVV10": {"on_each_member's_sign": {"agree": 2, "disagree": 0}, "on_each_pair's_order": {"agree": 1, "disagree": 0}, "mean_difference": 0.225, "mean_absolute_difference_as_percent_of_the_mean_size": 20.4, "mean_absolute_difference_in_changes_between_members_as_percent_of_their_mean_size": 42.9}}}]}